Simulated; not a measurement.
{"formula": "InP", "space_group": "F-43m", "property": "point defect", "of": {"defect": "K on In's site"}, "method": {"name": "r²SCAN+rVV10 supercell at one k-point, searched from several starting structures in PBEsol, corrected for its size, and set against HSE06's band edges, with the energies of the states that are stable or nearly so from a larger supercell of 128 atoms", "program": "VASP 6.6.1, with our DFT code for the band edges and the permittivity, and pydefect 0.10.1 for the correction", "known_error": "This sort of defect wasn't checked systematically, but donors' levels deeper than 0.1 eV were 0.4 eV from measured ones on average, and anion vacancies' 0.6 eV, and localised holes were up to 0.8 eV too deep; formation energies were 0.5 eV off for Schottky and Frenkel pairs, nearly all in halides, and a like calculation of neutral oxygen vacancies was 0.8 eV off; those tests had no larger supercell."}, "notes": ["Charges from 0 to −2 were calculated, in a supercell of 54 atoms whose images lie 12.5 Å apart. There, at one mean-value k-point, away from Γ, VASP relaxed nine defect structures with PBEsol, and then, with r²SCAN+rVV10, the best at each charge that the defect held. A relaxation stops, often at its first step in the second functional, once it is predicted to gain under 4 meV more in the first or 8 meV in the second, and that gain is counted. One that runs out of steps may have up to 50 meV left. The size correction (after Kumagai and Oba) uses a static permittivity of 12.5."], "caution": "Some of these results are doubtful; see the notes after them.", "structure": {"cell": {"a": 5.886}, "sites": [["In", "4a", 0, 0, 0], ["P", "4c", 0.25, 0.25, 0.25]], "relaxed_in": "r²SCAN+rVV10", "starting_structure": "a measured one from the Crystallography Open Database"}, "values": {"host_band_gap_eV": 1.42, "stable_charges": [0, -1, -2], "further_charges_may_be_stable": true, "transition_levels": [{"charges": "0/-1", "above_valence_band_eV": null, "below_conduction_band_eV": null}, {"charges": "-1/-2", "above_valence_band_eV": 1.04, "below_conduction_band_eV": 0.37, "kind": "hole localised at the defect"}], "formation_energy_with_fermi_level_at_valence_band_top_eV": {"0": 3.47, "-1": 4.24, "-2": 5.28}, "formation_energy_with_fermi_level_in_mid_gap_eV": 3.47, "growth_for_these_energies": {"favours_the_defect": "most", "chemical_potentials_from_elements_at_0_K_eV": {"K": -0.86, "In": -0.34}, "in_equilibrium_with": ["solid K₂P₃ from the Materials Project", "solid KInP from Alexandria"]}, "unpaired_electrons": {"0": 0, "-1": 1, "-2": 0}}, "ground_state": {"method": "r²SCAN+rVV10", "program": "our DFT code", "energy_above_hull_meV_per_atom": 0, "magnetic_order": "none"}, "notes_on_the_results": {"notes": ["Aligned by the mean electrostatic potential, HSE06's valence-band top lies 0.23 eV below r²SCAN+rVV10's, and its conduction-band bottom 0.12 eV above r²SCAN+rVV10's, whose gap is 1.06 eV with the supercell's settings. Unless it is said below, a deep level stays put while those edges move, so its depth changes by that edge's shift.", "With r²SCAN+rVV10, VASP also relaxed the states that are stable or nearly so in a larger supercell, of 128 atoms whose images lie 16.6 Å apart, and corrected them likewise. That changed their energies by +0.57 eV at 0, +0.10 eV at −1, +0.09 eV at −1 with the hole trapped, +0.10 eV at −1 with the hole trapped in another way and −0.09 eV at −2. The results include those changes, while the structures, the relaxation that follows a capture and any other state's energy are the first cell's. Counting from the valence-band top, the first cell alone gave (0/−2) at 1.24 eV. A still larger cell might move (−1/−2) and the formation energy by up to as much again, either way.", "The level (0/−1) isn't settled, since if the localised hole comes out too deep, it comes out too near the valence band. The crossing (0/−2) doesn't depend on that, and lies 0.91 eV above the valence-band top. At the level (−1/−2) the hole is localised on and around one P (one with 3 In and 1 K neighbours). Its energy is taken from the orbital that it empties, in the distorted cell with that orbital filled, since r²SCAN would spread it out, and moves with the valence-band top from r²SCAN to HSE06.", "At a charge of −2, it has 4 P at 2.86 to 2.98 Å and 2 In at 3.44 to 3.48 Å, where In had 4 P at 2.55 Å, and lies 1.1 Å off the site, and one P atom has moved 1.4 Å away from the defect's site. At a charge of 0, it has 6 P at 2.96 to 3.52 Å and 2 In at 3.46 Å, where In had 4 P at 2.55 Å, and lies 1.3 Å off the site, and one P atom has moved 1.4 Å away from the defect's site, and two P have formed a bond of 2.29 Å. At a charge of −1 the defect has the localised hole. 30% of its orbital is on one P, with 28% in all on two more P and 15% on one K, up to 5.5 Å away. The first P's 3 bonds to In, of 2.52 Å, change by between −0.03 and +0.02 Å, and its bond to K, of 2.92 Å, shortens by 0.08 Å. The P moves 0.40 Å relative to those neighbours.", "The following capture's numbers are only for information, and aren't settled, since the carrier is loosely trapped, and in GaN such a one's emission came out 0.8 eV too low. At a charge of −1 the defect can capture an electron from the conduction-band bottom, which frees 0.37 eV. The atoms then move, by 6.1 amu^½ Å in mass-weighted distance, and give 0.41 eV to phonons, which is more than that, so it gives off no light. Of that relaxation, 0.06 eV is the correction for the cell's size, mostly for the ions' polarisation beyond it. The motion and its forces are only those within the cell. By the forces that set off that motion, the phonons' mean energy is 19 meV, and so the Huang–Rhys factor is 22. The two states' parabolas cross 0.00 eV up, which is the classical barrier to capture without light. Any error in HSE06's gap passes into these energies.", "No run was made at a positive charge, since the search stops where PBEsol shows no level of the defect's own for more holes, so such a state isn't ruled out.", "These numbers aren't settled, and are only for information. Counted from the valence-band top, the runs put the level (0/−1) at 0.77 eV.", "The supercell's shape and volume were held, and the strain around this K reaches its images, so the formation energies may be too high or too low.", "In GaN, two holes that spread as far over their neighbours as this one still came out about 0.2 eV too deep in the larger supercell. The charge −1 is stable by only 0.14 eV, which is within this method's error, so it may not be stable at all. This K has no valence electron left to give once the defect's charge is −2, so at 0 the further holes are on the host's atoms. At a charge of 0 the larger supercell changed the energy by far more than is usual, so the two cells may have relaxed to different structures, and the energies and levels there are less sure. Only the nearest neighbours are listed, so longer bonds may be left out.", "The functionals r²SCAN+rVV10, HSE06 and DD-RSH-CAM agree that this defect can turn negative (an acceptor level), and that it is stable at a charge of 0, −1 and −2. A level counts here however deep it is, and needn't dope the crystal. Further charges may be stable in each. Of the levels that can be compared, (0/−1) differs most: HSE06 and DD-RSH-CAM put it 61% and 66% of the way up their gaps, and differ by 5% of the gap. Levels that aren't settled in r²SCAN+rVV10 are left out of this comparison, and the functionals may differ more on those. These results aren't independent: each hybrid starts from r²SCAN+rVV10's structures and spins and tries no other charge, and r²SCAN+rVV10 takes HSE06's band edges.", "Across a series of dopants on In's site in this crystal, r²SCAN+rVV10, HSE06 and DD-RSH-CAM mostly agree on the trend of the levels that all three give as values. Among 12 dopants, 31 pairs of those levels have the same charges and lie at least 5% of the gap apart in some functional, and all three put 28 of these pairs in the same order. That leaves out any level that one of them doesn't settle, on which they may agree less. On whether a dopant can turn positive, negative, both or neither anywhere in the gap, they agree for 19 of the 21 whose stable charges all three give.", "The remaining notes are on the crystal's structure and ground state.", "At its size, the gap in r²SCAN+rVV10 is typically 20 to 40% too narrow, by our tests, and can be under half the real one."]}, "run_times": {"this_property": ["Our DFT code, r²SCAN single point, 2 runs (2 atoms): 2 s (6×6×6 k-mesh) and 3 s (9×9×9 k-mesh) on 4 vCPUs (Intel Xeon).", "Our DFT code, r²SCAN single point with band energies, 3 runs (2 atoms): from 4 s (7×7×7 k-mesh, bands at 4 k-points) to 7 s (6×6×6 k-mesh, bands at 45 k-points) on 4 vCPUs, summing to 17 s.", "Our DFT code, HSE06 single point with band energies (2 atoms, 7×7×7 k-mesh, bands at 2 k-points): 11 s on 16 vCPUs (AMD EPYC).", "Our DFT code, r²SCAN DFPT Γ-point phonons, permittivity and Born charges with their ground state (2 atoms, 432 k-points, 2,000-point k-mesh for the density and further k-points of its own for the field's response): 14 s on 4 vCPUs (AMD EPYC).", "pydefect, finite-size charge corrections, 19 runs: 1 to 3 s each on 4 vCPUs, summing to 38 s.", "Its runs, timed or not, include those on the perfect crystal, and any on an element, but not those behind its hull of competing phases."]}}